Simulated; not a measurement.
{"formula": "Ti4Cr3Mn5", "space_group": "Amm2", "property": "orbital make-up of the electronic states", "method": {"name": "r²SCAN, with Löwdin's projections of the states", "program": "our DFT code", "known_error": "In our tests on 61 crystals, our DFT code and VASP agreed within 0.05 eV on a centre and 1 point on a share nine times in ten, but another choice of orbitals often changes a share by 10 to 60% of itself, and typically moves a centre by 0.1 eV, or by 0.3 for an early metal's d and 0.7 for a metal's p."}, "notes": ["Our DFT code projects the states on free atoms' orbitals, made orthogonal by Löwdin's method, and our own script averages over energy, so counts and shares are approximate.", "A shell's centre is the mean energy of the middle 80% of its filled states, over all its element's atoms, and its marks are the means around their 10% and 90% points. Its count includes its share of the bonds, so a formally empty shell has one too.", "Energies are from the Fermi level, and states are counted down to −12 eV, or −17 for Ti 3d and Cr 3d. A shell may have gaps between its marks, so its centre is a mean and needn't be a level. Weight in a distant band can pull a mark far out, and the centre too.", "Densities of states are of both spins, and are converged to about 5%, except beside narrow peaks and in dips. Those at the Fermi level are averaged over about 0.1 eV, so beside a steep edge they take in its tail.", "The rest of the states lies in shells that aren't named, such as most elements' outer s, or in no orbital, as between the atoms. Most metals' empty p shells aren't projected on, so their neighbours' counts and shares take in part of that weight.", "The remaining notes are on the crystal's structure and ground state.", "r²SCAN puts the magnetic metals Cr, Fe and Co too low in energy beside many of their compounds, so one that has been made can seem unstable, most of all where that element is among its competing phases.", "r²SCAN can give a metal moments that are too large, or that the real one lacks, and can choose the wrong order."], "structure": {"cell": {"a": 7.775, "b": 5.026, "c": 8.526}, "sites": [["Ti", "4c", 0.1826, 0, 0], ["Ti", "4c", 0.314, 0, 0.32], ["Cr", "2a", 0, 0, 0.4829], ["Cr", "4c", 0.2502, 0, 0.6606], ["Mn", "2b", 0.5, 0, 0.8339], ["Mn", "4d", 0, 0.2463, 0.2464], ["Mn", "4e", 0.5, 0.2462, 0.0717]], "relaxed_in": "r²SCAN", "starting_structure": "a guess, made by putting other elements into another crystal's structure, and relaxing or resizing it with learned potentials"}, "values": {"filled_shells": {"Ti 3d": {"electrons_per_atom": 2.9, "centre_eV": -1.45, "lower_mark_eV": -3.5, "upper_mark_eV": -0.3}, "Cr 3d": {"electrons_per_atom": 5.2, "centre_eV": -2.1, "lower_mark_eV": -3.6, "upper_mark_eV": -0.6}, "Mn 3d": {"electrons_per_atom": 5.8, "centre_eV": -2.37, "lower_mark_eV": -3.8, "upper_mark_eV": -0.7}}, "states_at_the_fermi_level_per_eV_per_atom": 0.63, "mean_states_per_eV_per_atom_in_ranges_from_the_fermi_level": {"−1.5 to 0 eV": 1.14, "−0.3 to 0 eV": 0.87, "0 to 0.3 eV": 0.64, "0 to 1.5 eV": 1.07}, "shares_at_the_fermi_level_percent": {"Mn 3d": 31, "Ti 3d": 30, "Cr 3d": 20, "the rest": 18}, "states_at_the_fermi_level_per_eV_per_atom_of_its_element": {"Ti 3d": 0.57, "Cr 3d": 0.5, "Mn 3d": 0.47}}, "ground_state": {"method": "r²SCAN", "program": "our DFT code", "energy_above_hull_meV_per_atom": 37, "magnetic_order": "antiferromagnetic"}, "notes_on_the_results": {"notes": ["Within 1.5 eV of the Fermi level the density of states, per eV and atom and averaged over about 0.1 eV, is highest (1.70) at −0.50 eV. It stays above half of that from −0.97 to −0.12 eV. Within 1.5 eV of the Fermi level it is lowest (0.60) at +0.10 eV.", "The remaining notes are on the crystal's structure and ground state.", "Against the structure on which the magnetic orders were first compared, the lowest one's relaxation shifts atoms by up to 0.10 Å."]}, "run_times": {"this_property": ["Our DFT code, r²SCAN single point with density of states (24 atoms, 140 k-points, 936-point k-mesh for the density of states, spin-polarised): 4.2 min on 16 vCPUs (AMD EPYC)."]}}